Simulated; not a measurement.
{"formula": "Rh5Pt4", "space_group": "I4/mmm", "property": "magnetic ground state among collinear orders", "method": {"name": "r²SCAN", "program": "dft", "known_error": "On metals with no moment on V to Ni or in an f shell in our tests, it told rightly whether a magnet has a net moment or is an antiferromagnet in 4 of 7, gave moments to 7 of 18 that have no magnetic order, and made weak magnets' moments several times too large. Its competing phases and elements may have used any of our builds. Put on one zero, their energies agreed within 0.13 meV per atom in nine of ten, but about one magnetic run in fifty ended in another state."}, "notes": ["The moments are spins alone, and a site's is that within a sphere whose radius is about 0.4 of its atom's shortest bond.", "A label such as Rh1 counts that element's sites, in the structure's order.", "The values with spin–orbit coupling rest on a further run, with no atom moved and the spins started along c. All the others leave it out.", "The polarisation is averaged over about 0.1 eV.", "The magnetic orders were compared without spin–orbit coupling, which is strong on Rh, and can change which is lowest."], "caution": "Some of these results are doubtful; see the notes after them.", "structure": {"cell": {"a": 8.204, "c": 3.862}, "sites": [["Rh", "2a", 0, 0, 0], ["Rh", "8h", 0.3358, 0.3358, 0], ["Pt", "8i", 0.3282, 0, 0]], "relaxed_in": "r²SCAN", "starting_structure": "a calculated one from the Alexandria database"}, "values": {"magnetic_order": "ferromagnetic", "kind_of_order_is_decided_in_this_method": false, "net_moment_μB_per_formula_unit": 3.26, "magnetisation_T": 0.29, "site_moments_μB": {"Rh1": 0.58, "Rh2": 0.51, "Pt": 0.19}, "spin_polarisation_at_fermi_level_percent": 29, "with_spin_orbit": {"sizes_of_spin_moments_μB": {"Rh": 0.61, "Pt": 0.25}, "net_spin_moment_μB_per_formula_unit": 3.94}, "without_it_on_the_same_k_points": {"sizes_of_spin_moments_μB": {"Rh": 0.63, "Pt": 0.27}, "net_spin_moment_μB_per_formula_unit": 4.1}, "list_of_orders": [{"order": "parallel spins (0.4 μB on Rh)", "energy_meV_per_magnetic_atom": 0}, {"order": "no moments", "energy_meV_per_magnetic_atom": 3.7}]}, "ground_state": {"method": "r²SCAN", "program": "dft", "energy_above_hull_meV_per_atom": 5}, "notes_on_the_results": {"notes": ["By their coarse meshes of k-points, the list's energies can be several meV off.", "The magnetic order is undecided, since the lowest states are too close to rank with confidence. One of them has no moments, and the values are for another. DFT often gives a metal weak moments that the real one lacks, so this one's may not be real.", "This is the lowest state found from 13 collinear starts. The list's distances and energies, per Rh, are from rougher runs with fewer k-points, on the structure relaxed from parallel spins. With the full k-points, and relaxed only where that promised a gain, the best other state lies 1.1 meV per Rh higher."]}}